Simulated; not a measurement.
{"formula": "MnPS3", "space_group": "C2/m", "property": "the gap in a hybrid made for molecules, with unscreened exchange at long range", "method": {"name": "a long-range corrected hybrid, starting from the crystal as relaxed in r²SCAN+rVV10", "program": "dft", "settings": {"hybrid": "CAM-B3LYP"}, "run_in": "CAM-B3LYP", "as_run": ["The DFT code calculated the crystal as relaxed in r²SCAN+rVV10, with no atom moved and in its magnetic order, in CAM-B3LYP, which has 19% exact exchange at short range and 65% at long range, with parameters fitted to molecules."], "in_general": "CAM-B3LYP (Yanai et al., 2004) and LC-ωPBE (Vydrov and Scuseria, 2006) lack a crystal's screening. Spin–orbit coupling and zero-point motion are left out. Allowing for those, in our tests CAM-B3LYP's gaps were 1 to 3 eV too wide in semiconductors and main-group oxides, and LC-ωPBE's 4 to 5, reaching 5 and 7 with partly filled d shells. CAM-B3LYP was within about 1 eV in alkali halides and alkaline-earth fluorides. The DFT code gives the levels and the moments. Our own scripts find the band edges, taking levels between the k-mesh's points from a like hybrid of shorter range."}, "notes": ["The DFT code calculated the crystal as relaxed in r²SCAN+rVV10, with no atom moved and in its magnetic order, in CAM-B3LYP, which has 19% exact exchange at short range and 65% at long range, with parameters fitted to molecules."], "values": {"band_gap_by_CAM-B3LYP_in_eV": 5.87}, "structure": {"cell": {"a": 6.03, "b": 10.45, "c": 6.781, "beta": 107.02}, "sites": [["Mn", "4g", 0, 0.1673, 0], ["P", "4i", 0.4438, 0, 0.8305], ["S", "4i", 0.2558, 0, 0.248], ["S", "8j", 0.2449, 0.3373, 0.2497]], "relaxed_in": "r²SCAN+rVV10", "starting_structure": "a calculated one from the Materials Project"}, "notes_on_the_results": {"notes": ["Band gap (CAM-B3LYP): 5.87 eV, indirect, from a point near k = (0.4, 1, −0.31) to a point near k = (0.65, 0, −0.39). The least direct gap is 5.92 eV, at a point near k = (0.33, 1, −0.33). r²SCAN+rVV10's own gap is 1.88 eV, and its least direct gap is 1.95 eV. Here k is in the reciprocal axes of the conventional cell.", "Moments in CAM-B3LYP: Mn 4.43 (4.33 before) μB, with a net moment of 0.00 μB per formula unit."]}, "run_times": {"this_calculation": ["CAM-B3LYP single point (10 atoms, 36 k-points, spin-polarised): 4.5 min on 16 vCPUs (Intel Xeon).", "The DFT code, double-range-separated hybrid single point with band energies (10 atoms, 36 k-points, bands at 6 k-points, spin-polarised): 1.8 min on 16 vCPUs (AMD EPYC).", "Together these used 1.7 vCPU-hours."]}}